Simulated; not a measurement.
{"formula": "YSbF8", "space_group": "P2_1/m", "property": "Seebeck coefficient against doping and temperature", "of": {"carriers": "holes"}, "method": {"name": "Boltzmann equation at a constant relaxation time, on r²SCAN's bands with spin–orbit coupling", "program": "The DFT code and BoltzTraP2 26.3.1", "known_error": "In our only tests with gaps over 1 eV in r²SCAN, on three oxides and TiCoSb, whose gaps reach 2.2 eV, it fell short of all 14 measured coefficients, typically by a third."}, "notes": ["BoltzTraP2 interpolated the bands from 90 k-points that symmetry leaves distinct, and misses further points near the edges by about 1 meV.", "Each mass is that of one parabolic band with as many holes and the same conductivity or Seebeck coefficient.", "While one sign of carrier conducts, the coefficient depends on how the relaxation time changes with energy, and not on its length. The second set of values has scattering in proportion to the density of states, which in doped crystals missed measurements by more, nearly always falling short, and sometimes had the wrong sign.", "Doping only moves the Fermi level in the static crystal's bands, which is crude at 10²¹ per cm³. Phonon drag and polarons are left out, and whether the crystal can be so doped or so heated isn't calculated.", "The remaining notes are on the crystal's structure and ground state.", "The gap of a halide in r²SCAN is typically 25 to 35% too narrow, by our tests."], "caution": "Some of these results are doubtful; see the notes after them.", "values": {"net_doping_per_cm3": [1e+18, 1e+19, 1e+20, 1e+21], "seebeck_coefficient_microvolt_per_K": {"300 K": [792, 594, 395, 197], "600 K": [823, 624, 426, 224], "900 K": [839, 640, 442, 240]}, "seebeck_coefficient_with_scattering_by_density_of_states_microvolt_per_K": {"300 K": [764, 565, 367, 173], "600 K": [815, 616, 418, 218], "900 K": [840, 642, 444, 244]}, "seebeck_coefficient_by_axis_microvolt_per_K": {"best conducting": {"300 K": [766, 568, 369, 168], "600 K": [798, 599, 400, 197], "900 K": [814, 615, 416, 265]}, "second": {"300 K": [854, 656, 458, 258], "600 K": [856, 658, 459, 256], "900 K": [864, 666, 467, 214]}, "third": {"300 K": [762, 564, 366, 170], "600 K": [811, 614, 415, 215], "900 K": [867, 668, 470, 275]}}, "conductivity_over_relaxation_time_1e18_per_ohm_m_s": {"300 K": [0.0016, 0.016, 0.15, 1.4], "600 K": [0.00091, 0.0091, 0.09, 0.84], "900 K": [0.00063, 0.0063, 0.063, 0.59]}, "conductivity_over_relaxation_time_by_axis_1e18_per_ohm_m_s": {"best conducting": {"300 K": [0.0032, 0.032, 0.32, 2.8], "600 K": [0.0015, 0.015, 0.15, 1.4], "900 K": [0.00095, 0.0095, 0.094, 0.89]}, "second": {"300 K": [0.0014, 0.014, 0.14, 1.4], "600 K": [0.0012, 0.012, 0.12, 1.1], "900 K": [0.00092, 0.0092, 0.092, 0.86]}, "third": {"300 K": [6.8e-05, 0.00067, 0.0066, 0.056], "600 K": [3.3e-05, 0.00033, 0.0033, 0.03], "900 K": [2.4e-05, 0.00024, 0.0023, 0.022]}}, "fermi_level_below_the_valence_band_top_eV": {"300 K": [-0.19, -0.13, -0.07, -0.01], "600 K": [-0.43, -0.31, -0.19, -0.07], "900 K": [-0.68, -0.5, -0.32, -0.14]}, "conductivity_mass_in_electron_masses": {"300 K": [18, 18, 18, 20], "600 K": [31, 31, 31, 33], "900 K": [45, 45, 45, 48]}, "seebeck_mass_in_electron_masses": {"300 K": [10, 10, 10, 9.4], "600 K": [6.4, 6.4, 6.3, 5.9], "900 K": [4.8, 4.8, 4.8, 4.5]}, "highest_power_factor_over_relaxation_time_1e10_W_per_m_K2_s": {"300 K": 5.5, "600 K": 4.2, "900 K": 3.4}, "doping_at_that_power_factor_per_cm3": {"300 K": 1e+21, "600 K": 1e+21, "900 K": 1e+21}, "seebeck_coefficient_at_that_power_factor_microvolt_per_K": {"300 K": 197, "600 K": 224, "900 K": 240}, "gap_of_these_bands_eV": 4.78}, "structure": {"cell": {"a": 6.247, "b": 6.484, "c": 6.937, "beta": 105.78}, "sites": [["Y", "2e", 0.0824, 0.25, 0.4239], ["Sb", "2e", 0.698, 0.25, 0.8095], ["F", "2e", 0.459, 0.25, 0.9197], ["F", "2e", 0.4968, 0.25, 0.5494], ["F", "2e", 0.887, 0.25, 0.0783], ["F", "2e", 0.9689, 0.25, 0.733], ["F", "4f", 0.1949, 0.5294, 0.5999], ["F", "4f", 0.2749, 0.0414, 0.2087]], "relaxed_in": "r²SCAN", "starting_structure": "a guess, made by putting other elements into another crystal's structure, and relaxing or resizing it with learned potentials"}, "ground_state": {"method": "r²SCAN", "program": "dft", "energy_above_hull_meV_per_atom": 0, "magnetic_order": "none"}, "notes_on_the_results": {"notes": ["The holes are so heavy that they may hop rather than move in bands, which the calculation assumes.", "The bands have a gap of 4.78 eV, against a gap of 4.77 eV without spin–orbit coupling.", "Within 0.3 eV of their top, the valence bands have maxima at Γ (one valley), at the zone-boundary point k = (0, 0.5, 0.5) (one valley, 0.05 eV lower) and at the zone-boundary point k = (0, 0, 0.5) (one valley, 0.27 eV lower). Here k is in the reciprocal axes of the conventional cell. Valleys with a barrier of under 15 meV between them count as one.", "The values without an axis are for grains of all orientations side by side. In so low a symmetry the axes are the conductivity's principal ones, which are found anew at each doping and temperature. It can conduct under 5% as well along the third as it does at best, so the coefficient there is of little use.", "The highest power factor is sought among the dopings of 10¹⁷ to 10²¹ per cm³ that give the coefficient the carriers' own sign, and leave the Fermi level within 0.5 eV of the gap. At 300, 600 and 900 K it is still rising at one of those limits."]}, "run_times": {"this_property": ["r²SCAN+SOC single point with band energies, 2 runs (20 atoms, 36 k-points): 36 s (bands at 48 k-points) and 47 s (bands at 70 k-points) on 16 vCPUs (Intel Xeon).", "BoltzTraP2, band interpolation and Boltzmann transport (20 atoms, 12 bands, 90 irreducible k-points): 4 s on 4 vCPUs (AMD EPYC).", "BoltzTraP2, band interpolation and search for valleys (20 atoms, 12 bands, 90 irreducible k-points): 2 s on 4 vCPUs (AMD EPYC).", "Together these used 23 vCPU-minutes."]}}